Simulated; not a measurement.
{"formula": "MgHg2CdSe4", "space_group": "I-42m", "property": "Raman spectrum", "method": {"name": "harmonic modes at Γ, from force constants by displacements in r²SCAN+rVV10, and Born charges and Raman tensors by perturbation theory in r²SCAN, with Placzek's formula for a powder's areas at 532 nm and 300 K, off resonance", "program": "The DFT code, with our own scripts for the modes, their symmetries and their areas", "known_error": "In our tests on 40 insulators, half of 110 measured Raman lines were met within 1.4%, and nine in ten within 7%."}, "notes": ["Strongest means of largest area. Widths aren't calculated, and a narrow line may stand taller.", "Only a few kinds of bond are examined in naming a mode's motion, so it may also stretch others.", "Stability away from Γ wasn't calculated.", "The values leave out spin–orbit coupling.", "The remaining notes are on the crystal's structure and ground state.", "Without spin–orbit coupling, a narrow gap in r²SCAN+rVV10 of a compound of Sb, Te, Hg or Tl can be too wide as well as too narrow."], "caution": "Some of these results are doubtful; see the notes after them.", "values": {"lines_allowed_by_symmetry": 14, "strongest_line_cm-1": null, "strongest_line_percent_of_area": null, "strongest_line_efficiency_1e-9_per_cm_per_sr": null, "total_efficiency_1e-9_per_cm_per_sr": null, "lines": [{"frequency_cm-1": 20, "symmetry": "B1", "area_percent_of_strongest": null, "kinetic_energy_and_motion": "Hg 88%"}, {"frequency_cm-1": 26, "symmetry": "E", "area_percent_of_strongest": null, "kinetic_energy_and_motion": "Hg 36%, Cd 31%, Se 29%"}, {"frequency_cm-1": 46, "symmetry": "E", "area_percent_of_strongest": null, "kinetic_energy_and_motion": "Hg 74%, Se 20%"}, {"frequency_cm-1": 62, "symmetry": "B2", "area_percent_of_strongest": null, "kinetic_energy_and_motion": "Cd 53%, Se 34%"}, {"frequency_cm-1": 118, "symmetry": "B2", "area_percent_of_strongest": null, "kinetic_energy_and_motion": "Hg 50%, Se 44%"}, {"frequency_cm-1": 129, "symmetry": "E", "area_percent_of_strongest": null, "kinetic_energy_and_motion": "Se 42%, Cd 28%, Hg 24%"}, {"frequency_cm-1": 151, "symmetry": "E", "area_percent_of_strongest": null, "kinetic_energy_and_motion": "Se 80%, Hg 17%"}, {"frequency_cm-1": 167, "symmetry": "A1", "area_percent_of_strongest": null, "kinetic_energy_and_motion": "Se 100%"}, {"frequency_cm-1": 172, "symmetry": "A1", "area_percent_of_strongest": null, "kinetic_energy_and_motion": "Se 100%"}, {"frequency_cm-1": 174, "symmetry": "B2", "area_percent_of_strongest": null, "kinetic_energy_and_motion": "Se 65%, Cd 32%; stretches Cd–Se"}, {"frequency_cm-1": 180, "symmetry": "E", "area_percent_of_strongest": null, "kinetic_energy_and_motion": "Se 72%, Cd 25%; stretches Cd–Se"}, {"frequency_cm-1": 181, "symmetry": "B1", "area_percent_of_strongest": null, "kinetic_energy_and_motion": "Se 88%"}, {"frequency_cm-1": 280, "symmetry": "B2", "area_percent_of_strongest": null, "kinetic_energy_and_motion": "Mg 80%, Se 19%; stretches Mg–Se"}, {"frequency_cm-1": 281, "symmetry": "E", "area_percent_of_strongest": null, "kinetic_energy_and_motion": "Mg 81%, Se 19%; stretches Mg–Se"}], "optical_modes_by_where_symmetry_allows_them": {"Raman": "2A1 + 2B1", "Raman and infrared": "4B2 + 6E", "neither Raman nor infrared": "A2"}, "mean_electronic_permittivity": 7.71}, "structure": {"cell": {"a": 6.097, "c": 12.075}, "sites": [["Mg", "2a", 0, 0, 0], ["Hg", "4d", 0, 0.5, 0.25], ["Cd", "2b", 0, 0, 0.5], ["Se", "8i", 0.2445, 0.2445, 0.1208]], "relaxed_in": "r²SCAN+rVV10", "starting_structure": "a calculated one from the Alexandria database"}, "ground_state": {"method": "r²SCAN+rVV10", "program": "dft", "energy_above_hull_meV_per_atom": 28, "magnetic_order": "none"}, "notes_on_the_results": {"notes": ["In r²SCAN+rVV10 the least direct gap is only 0.64 eV, under our limit of 0.7 eV, below which a response of third order depends strongly on the gap, and may not be converged. So the lines' areas are unsettled, and nothing that rests on them counts as a value.", "Its lines under 50 cm⁻¹ aren't counted among the strongest, in the shares or in the efficiencies. They lie close to the laser's own line, and their areas go nearly as the inverse square of an unsure frequency. As calculated, and in percent of the strongest line above 50 cm⁻¹, those areas are 1 at 20, 1896 at 26 and 257 at 46 cm⁻¹.", "By the unsettled areas, the line of largest area above 50 cm⁻¹, at 129 cm⁻¹ and of symmetry E, has an efficiency of 540 × 10⁻⁹ per cm and steradian, and 29% of the area of all the transverse lines above 50 cm⁻¹. Together, they have 1837 × 10⁻⁹ per cm and steradian.", "The line at 118 cm⁻¹ is 86% as strong as the strongest, so a small error could make them change places.", "With a least direct gap of only 0.64 eV in r²SCAN+rVV10, the Raman strengths are rough, and in our test a gap of 1.2 eV gave ZnO the wrong strongest line. They grow fast as a gap narrows, so any error in the gap shows in them, and a laser of 2.33 eV that is near the real gap, or above it, gives other strengths, by resonance.", "Polar modes are given at their transverse frequencies, with only the Raman area that is scattered within about 15 cm⁻¹ of those. Their longitudinal and oblique waves scatter at other frequencies, up to 294 cm⁻¹, and are left out of the lines, the total and the shares."]}, "run_times": {"this_property": ["r²SCAN+rVV10 finite-difference Γ-point phonons with their ground state, 2 runs (8 atoms): 82 s (200 k-points) and 4.2 min (800 k-points) on 16 vCPUs (AMD EPYC).", "r²SCAN DFPT permittivity and Born charges with their ground state (8 atoms, 200 k-points, further k-points of its own for the field's response): 44 s on 16 vCPUs (AMD EPYC).", "r²SCAN DFPT Raman tensors and χ⁽²⁾ with their ground state (8 atoms, 4×4×4 k-mesh, 7×7×7 k-mesh for the density and further k-points of its own for the field's response): 7.7 min on 16 vCPUs (AMD EPYC).", "Together these used 3.7 vCPU-hours."]}}